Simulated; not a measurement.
{"subject": "Diffusion of Na along the coincidence interface of Cu(111) with Ru(0001)", "series": ["Solutes and the host's own atoms diffusing along the coincidence interface of Cu(111) with Ru(0001), in which the moving element changes", "Diffusion of Na along interfaces of Cu (fcc), in which the liner or cap changes"], "method": "Plane-wave PAW r²SCAN, at a cutoff of 450 eV, with no spin–orbit coupling, zero-point energy, tunnelling or entropy. The periodic cell has 417 sites and one defect, 15.8 Å from its images. Its size is fixed, as are the atoms at its second interface, 14.7 Å away through the Cu and 8.7 Å on the other side. The perfect crystal's cell has 108 sites, and meshes that are about as dense. A learned potential proposed the defect's forms and the hops between them, some of several atoms at once, from 4.5 Å into the Cu, where heights are negative, to 1.0 Å beyond the interface. The guest wasn't tried on the sites of the Ru or inside that, where it may lie lower. An optimiser of ours then relaxed on r²SCAN's forces the forms that might be lowest, and the forms and saddles of the lowest routes, aiming at 0.03 eV/Å, on 2 k-points and with a Gaussian smearing of 0.25 eV. Those runs had no spin. It passed by those of the host's hops that the potential, corrected by the case's DFT results, put about 0.3 eV or more under their route's top. Hops in which atoms pass from site to site in a ring round the cell were left out. Each relaxed hop was traced from end to end, in steps that move no atom by more than about 1 Å, so a short one may have no points but its ends and its top. No frequencies were calculated. Each energy is a single point on 12 k-points, with a search for lower electronic states, extrapolated from a smearing of 0.15 eV. There the program solves a few k-points and interpolates to the rest, and the search's trials take a coarser mesh. The other methods are such single points on r²SCAN's deciding structures, on 12 k-points, scaled to their own volume of Cu: PBEsol (360 eV, lengths × 0.9964) and RPBE (360 eV, lengths × 1.0269). Lengths, charges and moments are r²SCAN's. A route is a chain of hops that carries Na on without end, at least partly along the named direction, and its migration barrier is its highest point over that defect's lowest form. A guest and its vacancy or extra atom travel together, within about half the cell's width, so routes on which they part are left out. Each activation energy counts from the lowest state in its own cell, so where the interface binds the mover it can have a higher one than the crystal and still carry more. An activation energy adds the cost of forming that defect from the lowest state of Na in the same cell, with the host's atoms taken from or given to the perfect crystal.", "known_errors": "In random cases without a gap, a second search, twice as hard and on another potential, changed the easiest direction's value by 0.03 eV on average (2% of the mean value), and by over 0.1 eV in 4 of 32, and the other direction's by 0.02 eV on average (1% of the mean value), and by over 0.1 eV in 3 of 32. In tests, mostly of metals' grain boundaries, a new search in a cell of about twice the area changed the easiest direction's value by 0.15 eV on average (8% of the mean value), and by over 0.1 eV in 7 of 12, and the other direction's by 0.13 eV on average (6% of the mean value), and by over 0.1 eV in 3 of 11. One ordered boundary or interface at 0 K isn't a real one, which is more disordered and has many routes.", "lab_check": "This sort missed its lab check, of activation energies along wires' interfaces. Differences between liners or caps were off by 0.39 eV, or 128% of their measured size. Real liners and caps are often amorphous, and ours are crystals.", "clean_interface": {"method": "r²SCAN", "surface_cells_of_wire_and_partner": [13, 12], "angle_between_their_shortest_lattice_vectors_deg": 16.1, "wire_strain_percent": 0, "partner_principal_strains_percent": [-2.7, -2.7], "wire_thickness_A": 14.7, "partner_thickness_A": 8.7, "wire_atoms_in_a_full_layer": 13, "wire_atoms_added_at_the_interface": 0, "wires_outer_layers": [{"atoms": 13, "spacing_from_the_partners_first_layer_A": 2.29}], "pairs_across_the_interface": {"Cu-Ru": {"shortest_A": 2.47, "within_3.34_A": {"pairs_per_nm2": 58.4, "mean_A": 2.85}}}, "work_of_separation_J_m2": 3.27, "work_of_parting_one_layer_within_the_wire_J_m2": 3.22, "found_by": "learned potentials' searches over translations and the number of the wire's atoms, with the lowest forms relaxed in r²SCAN. The orientation and termination were chosen, and the interface was kept sharp."}, "doubts": ["This cell has three times the area of our usual one for this interface, in which a defect can join its own image, so other movers' values in that one aren't strictly comparable."], "in_the_perfect_crystal": [{"defect": "Na on a site", "searched": {"PET-MAD": {"starts": 5, "forms": 1}, "r²SCAN": {"forms": 1}}, "forms": [{"form": "A", "Na": {"neighbours_A": {"Cu": [2.61, 2.61, 2.61, 2.61, 2.61, 2.61, 2.61, 2.61, 2.61, 2.61, 2.61, 2.61]}, "next_atom_beyond_those_A": 3.55, "Voronoi_volume_A3": 12.5, "from_the_nearest_Cu_site_A": 0.0, "Bader_charge_e": 0.74}, "over_the_lowest_form_eV": {"r²SCAN": 0.0}}], "lowest_form_over_the_lowest_state_of_Na_here_eV": {"r²SCAN": 0.0, "PBEsol": 0.0, "RPBE": 0.0}}, {"defect": "Na in place of Cu, with one Cu vacancy", "searched": {"PET-MAD": {"starts": 20, "forms": 6, "paths": 8}, "r²SCAN": {"forms": 2, "paths": 2}}, "forms": [{"form": "A", "Na": {"neighbours_A": {"Cu": [2.51, 2.51, 2.52, 2.52, 2.63, 2.63, 2.79, 2.79, 2.8, 2.8, 2.95, 3.2, 3.21]}, "next_atom_beyond_those_A": 3.61, "Voronoi_volume_A3": 14.6, "from_the_nearest_Cu_site_A": 0.47, "Bader_charge_e": 0.75}, "emptiest_Cu_site_before_it_was_emptied": {"neighbours_A": {"Cu": [2.53, 2.53, 2.53, 2.53, 2.53, 2.53, 2.53, 2.53, 2.53, 2.53, 2.53, 2.53]}, "next_atom_beyond_those_A": 3.58, "Voronoi_volume_A3": 11.4}, "nearest_atom_to_that_site_now_A": 2.06, "Na_to_that_A": 2.06, "over_the_lowest_form_eV": {"r²SCAN": 0.0}}, {"form": "B", "Na": {"neighbours_A": {"Cu": [2.6, 2.6, 2.6, 2.6, 2.6, 2.61, 2.61, 2.61, 2.62, 2.62, 2.62, 2.62]}, "next_atom_beyond_those_A": 3.54, "Voronoi_volume_A3": 12.6, "from_the_nearest_Cu_site_A": 0.02, "Bader_charge_e": 0.74}, "emptiest_Cu_site_before_it_was_emptied": {"neighbours_A": {"Cu": [2.53, 2.53, 2.53, 2.53, 2.53, 2.53, 2.53, 2.53, 2.53, 2.53, 2.53, 2.53]}, "next_atom_beyond_those_A": 3.58, "Voronoi_volume_A3": 11.4}, "nearest_atom_to_that_site_now_A": 2.43, "Na_to_that_A": 4.36, "over_the_lowest_form_eV": {"r²SCAN": 0.34}}], "lowest_form_over_the_lowest_state_of_Na_here_eV": {"r²SCAN": 0.81, "PBEsol": 0.9, "RPBE": 0.67}, "main_hops": [{"hop": 1, "between_forms": ["A", "A"], "atoms_that_move_A": [["Na", 1.6]], "Na_at_the_top": {"neighbours_A": {"Cu": [2.44, 2.44, 2.45, 2.45, 2.82, 2.82, 2.82, 2.82]}, "next_atom_beyond_those_A": 3.3, "Voronoi_volume_A3": 15.6, "Bader_charge_e": 0.76}, "top_over_its_two_ends_eV": {"r²SCAN": [0.09, 0.09]}, "top_over_the_lowest_form_eV": {"r²SCAN": 0.09}}, {"hop": 2, "between_forms": ["A", "B"], "atoms_that_move_A": [["Cu", 2.41]], "Cu_at_the_top": {"neighbours_A": {"Cu": [2.33, 2.34, 2.34, 2.35]}, "next_atom_beyond_those_A": 2.72, "Voronoi_volume_A3": 14.3, "Bader_charge_e": 0.03}, "top_over_its_two_ends_eV": {"r²SCAN": [0.8, 0.46]}, "top_over_the_lowest_form_eV": {"r²SCAN": 0.8}}], "lowest_route_in_any_direction": {"hops_in_a_repeat": 7, "repeat_A": 2.53, "highest_hop": 2, "migration_barrier_eV": {"r²SCAN": 0.8, "PBEsol": 0.82, "RPBE": 0.69}}}, {"defect": "Na as an interstitial, or on a site beside an interstitial Cu atom", "not_calculated": "The learned potential put this defect's forms, and any routes that it found, over 1 eV above another's."}], "at_the_interface": [{"defect": "Na on a site", "searched": {"PET-MAD": {"starts": 26, "forms": 10}, "r²SCAN": {"forms": 1}}, "forms": [{"form": "A", "Na": {"height_A": -1.19, "neighbours_A": {"Ru": [2.51], "Cu": [2.56, 2.59, 2.61, 2.61, 2.63, 2.64, 2.66, 2.68, 2.69]}, "next_atom_beyond_those_A": 3.2, "Voronoi_volume_A3": 13.7, "from_the_nearest_Cu_site_A": 0.09, "Bader_charge_e": 0.74}, "over_the_lowest_form_eV": {"r²SCAN": 0.0}}], "lowest_form_over_the_lowest_state_of_Na_here_eV": {"r²SCAN": 0.0, "PBEsol": 0.0, "RPBE": 0.0}}, {"defect": "Na in place of Cu, with one Cu vacancy", "searched": {"PET-MAD": {"starts": 280, "forms": 233, "paths": 356}, "r²SCAN": {"forms": 20, "paths": 18}}, "forms": [{"form": "A", "Na": {"height_A": -1.18, "neighbours_A": {"Cu": [2.44, 2.52, 2.55, 2.74, 2.89], "Ru": [2.69, 2.75]}, "next_atom_beyond_those_A": 3.12, "Voronoi_volume_A3": 16.4, "from_the_nearest_Cu_site_A": 0.92, "Bader_charge_e": 0.76}, "emptiest_Cu_site_before_it_was_emptied": {"height_A": -1.24, "neighbours_A": {"Cu": [2.44, 2.46, 2.49, 2.51, 2.51, 2.51, 2.53, 2.59, 2.6], "Ru": [2.47]}, "next_atom_beyond_those_A": 3.17, "Voronoi_volume_A3": 12.2}, "nearest_atom_to_that_site_now_A": 1.6, "Na_to_that_A": 1.6, "over_the_lowest_form_eV": {"r²SCAN": 0.0}}, {"form": "B", "Na": {"height_A": -1.18, "neighbours_A": {"Cu": [2.45, 2.51, 2.55, 2.76, 2.84], "Ru": [2.72, 2.76, 3.01]}, "next_atom_beyond_those_A": 3.14, "Voronoi_volume_A3": 16.4, "from_the_nearest_Cu_site_A": 0.88, "Bader_charge_e": 0.76}, "emptiest_Cu_site_before_it_was_emptied": {"height_A": -1.15, "neighbours_A": {"Cu": [2.44, 2.46, 2.47, 2.48, 2.52, 2.6, 2.6, 2.61, 2.63], "Ru": [2.51, 2.84, 3.04]}, "next_atom_beyond_those_A": 3.45, "Voronoi_volume_A3": 12.2}, "nearest_atom_to_that_site_now_A": 1.58, "Na_to_that_A": 1.58, "over_the_lowest_form_eV": {"r²SCAN": 0.1}}, {"form": "C", "Na": {"height_A": -1.18, "neighbours_A": {"Cu": [2.43, 2.51, 2.52, 2.79, 2.85], "Ru": [2.75, 2.79, 2.89]}, "next_atom_beyond_those_A": 3.16, "Voronoi_volume_A3": 16.3, "from_the_nearest_Cu_site_A": 1.15, "Bader_charge_e": 0.76}, "emptiest_Cu_site_before_it_was_emptied": {"height_A": -1.1, "neighbours_A": {"Cu": [2.41, 2.49, 2.53, 2.54, 2.57, 2.57, 2.57, 2.58, 2.61], "Ru": [2.56, 2.76, 2.87]}, "next_atom_beyond_those_A": 3.53, "Voronoi_volume_A3": 12.2}, "nearest_atom_to_that_site_now_A": 1.37, "Na_to_that_A": 1.37, "over_the_lowest_form_eV": {"r²SCAN": 0.23}}, {"form": "D", "Na": {"height_A": -1.16, "neighbours_A": {"Cu": [2.53, 2.53, 2.58, 2.6, 2.83, 2.84, 2.87, 2.92, 3.13], "Ru": [2.57, 2.99]}, "next_atom_beyond_those_A": 3.24, "Voronoi_volume_A3": 15.8, "from_the_nearest_Cu_site_A": 0.67, "Bader_charge_e": 0.76}, "emptiest_Cu_site_before_it_was_emptied": {"height_A": -1.12, "neighbours_A": {"Cu": [2.41, 2.44, 2.5, 2.53, 2.55, 2.57, 2.59, 2.6, 2.63], "Ru": [2.56, 2.68]}, "next_atom_beyond_those_A": 3.18, "Voronoi_volume_A3": 12.2}, "nearest_atom_to_that_site_now_A": 1.91, "Na_to_that_A": 1.91, "over_the_lowest_form_eV": {"r²SCAN": 0.54}}, {"form": "E", "Na": {"height_A": -1.16, "neighbours_A": {"Cu": [2.53, 2.6, 2.61, 2.61, 2.63, 2.63, 2.65, 2.69, 2.69], "Ru": [2.68, 2.84, 2.93]}, "next_atom_beyond_those_A": 3.44, "Voronoi_volume_A3": 13.5, "from_the_nearest_Cu_site_A": 0.08, "Bader_charge_e": 0.74}, "emptiest_Cu_site_before_it_was_emptied": {"height_A": -1.15, "neighbours_A": {"Cu": [2.44, 2.46, 2.47, 2.48, 2.52, 2.6, 2.6, 2.61, 2.63], "Ru": [2.51, 2.84, 3.04]}, "next_atom_beyond_those_A": 3.45, "Voronoi_volume_A3": 12.2}, "nearest_atom_to_that_site_now_A": 2.25, "Na_to_that_A": 4.61, "over_the_lowest_form_eV": {"r²SCAN": 0.85}}, {"form": "F", "Na": {"height_A": -1.15, "neighbours_A": {"Cu": [2.51, 2.59, 2.61, 2.61, 2.63, 2.63, 2.64, 2.67, 2.69], "Ru": [2.66, 2.83, 2.99]}, "next_atom_beyond_those_A": 3.44, "Voronoi_volume_A3": 13.4, "from_the_nearest_Cu_site_A": 0.09, "Bader_charge_e": 0.74}, "emptiest_Cu_site_before_it_was_emptied": {"height_A": -1.15, "neighbours_A": {"Cu": [2.44, 2.46, 2.47, 2.48, 2.52, 2.6, 2.6, 2.61, 2.63], "Ru": [2.51, 2.84, 3.04]}, "next_atom_beyond_those_A": 3.45, "Voronoi_volume_A3": 12.2}, "nearest_atom_to_that_site_now_A": 2.23, "Na_to_that_A": 4.24, "over_the_lowest_form_eV": {"r²SCAN": 0.86}}], "lowest_form_over_the_lowest_state_of_Na_here_eV": {"r²SCAN": 0.43, "PBEsol": 0.52, "RPBE": 0.37}, "main_hops": [{"hop": 1, "between_forms": ["C", "F"], "atoms_that_move_A": [["Cu", 2.64], ["Na", 1.29]], "Na_at_the_top": {"height_A": -1.15, "neighbours_A": {"Cu": [2.54, 2.57, 2.57, 2.58, 2.65, 2.67, 2.73, 2.83, 2.9], "Ru": [2.63, 2.84, 3.16]}, "next_atom_beyond_those_A": 3.32, "Voronoi_volume_A3": 14.0, "Bader_charge_e": 0.74}, "top_over_its_two_ends_eV": {"r²SCAN": [0.73, 0.11]}, "top_over_the_lowest_form_eV": {"r²SCAN": 0.97}}, {"hop": 2, "between_forms": ["F", "D"], "atoms_that_move_A": [["Cu", 2.16]], "Cu_at_the_top": {"height_A": -1.08, "neighbours_A": {"Cu": [2.35, 2.42, 2.43, 2.69], "Ru": [2.46, 2.77], "Na": [2.8]}, "next_atom_beyond_those_A": 3.01, "Voronoi_volume_A3": 15.2, "Bader_charge_e": 0.02}, "top_over_its_two_ends_eV": {"r²SCAN": [0.19, 0.51]}, "top_over_the_lowest_form_eV": {"r²SCAN": 1.05}}, {"hop": 3, "between_forms": ["one that isn't listed", "one that isn't listed"], "atoms_that_move_A": [["Cu", 2.03]], "Cu_at_the_top": {"height_A": -1.05, "neighbours_A": {"Cu": [2.34, 2.39, 2.42, 2.85, 2.9], "Ru": [2.49, 2.69]}, "next_atom_beyond_those_A": 2.99, "Voronoi_volume_A3": 14.9, "Bader_charge_e": 0.04}, "top_over_the_lowest_form_eV": {"r²SCAN": 1.08}}, {"hop": 4, "between_forms": ["E", "D"], "atoms_that_move_A": [["Cu", 2.5]], "Cu_at_the_top": {"height_A": -1.1, "neighbours_A": {"Cu": [2.31, 2.33, 2.35, 2.76, 2.85, 2.9], "Ru": [2.53, 2.64]}, "next_atom_beyond_those_A": 3.05, "Voronoi_volume_A3": 14.4, "Bader_charge_e": 0.02}, "top_over_its_two_ends_eV": {"r²SCAN": [0.27, 0.58]}, "top_over_the_lowest_form_eV": {"r²SCAN": 1.12}}], "lowest_route_along_[-101]": {"hops_in_a_repeat": 29, "repeat_A": {"[-101]": 6.32, "[1-21]": 6.57}, "highest_hop": 4, "migration_barrier_eV": {"r²SCAN": 1.12, "PBEsol": 1.14, "RPBE": 0.99}}, "lowest_route_along_[1-21]": {"hops_in_a_repeat": 29, "repeat_A": {"[-101]": 6.32, "[1-21]": 6.57}, "highest_hop": 4, "migration_barrier_eV": {"r²SCAN": 1.12, "PBEsol": 1.14, "RPBE": 0.99}}}, {"defect": "Na as an interstitial, or on a site beside an interstitial Cu atom", "not_calculated": "The learned potential put this defect's forms, and any routes that it found, over 1 eV above another's."}], "result": {"in the perfect crystal": {"carried_in_r²SCAN_by": "Na in place of Cu, with one Cu vacancy", "activation_energy_eV": {"r²SCAN": 1.61, "PBEsol": 1.72, "RPBE": 1.37}}, "along [-101]": {"carried_in_r²SCAN_by": "Na in place of Cu, with one Cu vacancy", "activation_energy_eV": {"r²SCAN": 1.55, "PBEsol": 1.66, "RPBE": 1.36}}, "along [1-21]": {"carried_in_r²SCAN_by": "Na in place of Cu, with one Cu vacancy", "activation_energy_eV": {"r²SCAN": 1.55, "PBEsol": 1.66, "RPBE": 1.36}}, "segregation_energy_eV_negative_if_bound": {"r²SCAN": -0.28, "PBEsol": -0.22, "RPBE": -0.25}, "easiest_top_over_the_lowest_state_in_the_perfect_crystal_eV": {"r²SCAN": 1.27, "PBEsol": 1.43, "RPBE": 1.12}, "easiest_direction_less_the_perfect_crystal_eV": {"r²SCAN": -0.06, "PBEsol": -0.06, "RPBE": 0.0}, "agreement": "In r²SCAN and PBEsol the activation energy is lower along the interface. In RPBE the difference is within 0.05 eV of zero. They span 0.06 eV, or 100% of the largest.", "with_the_segregation_energy_counted": {"about": "That difference plus the segregation energy is the change in the activation energy of the flux of Na, while it's dilute and in equilibrium with the perfect crystal. A strongly bound one soon fills its sites, and then gains less.", "easiest_direction_less_the_perfect_crystal_eV": {"r²SCAN": -0.34, "PBEsol": -0.29, "RPBE": -0.25}, "agreement": "The methods agree on the sign. In r²SCAN, PBEsol and RPBE that flux has a lower activation energy along the interface. They span 0.09 eV, or 26% of the largest."}, "log10_rates": {"about": "The common logarithm of (kT/h) exp(−E/kT), per second, with that activation energy as E. The prefactor is assumed, and entropies and correlation are left out, so it may be off by a few powers of ten.", "at_100_C": {"easiest direction": {"r²SCAN": -8.0, "PBEsol": -9.5, "RPBE": -5.5, "spread": 4.0}, "perfect crystal": {"r²SCAN": -8.9, "PBEsol": -10.3, "RPBE": -5.6, "spread": 4.7}}, "at_400_C": {"easiest direction": {"r²SCAN": 1.5, "PBEsol": 0.7, "RPBE": 3.0, "spread": 2.3}, "perfect crystal": {"r²SCAN": 1.1, "PBEsol": 0.3, "RPBE": 2.9, "spread": 2.6}}}}, "structures": {"of": "Na in place of Cu, with one Cu vacancy, at the interface, relaxed in r²SCAN", "cell_A": [[-3.7923, 15.3264, 0.0], [-11.3769, -10.9474, 0.0], [0.0, 0.0, 23.3596]], "interface_at_z_A": 11.68, "symbols": "Ru Ru Ru Ru Ru Ru Ru Ru Ru Ru Ru Ru Ru Ru Ru Ru Ru Ru Ru Ru Ru Ru Ru Ru Ru Ru Ru Ru Ru Ru Ru Ru Ru Ru Ru Ru Cu Cu Cu Cu Cu Cu Cu Cu Cu Cu Cu Cu Cu Cu Cu Cu Cu Cu Cu Cu Cu Cu Cu Cu Cu Cu Cu Cu Cu Cu Cu Cu Cu Cu Cu Cu Cu Cu Cu Ru Ru Ru Ru Ru Ru Ru Ru Ru Ru Ru Ru Ru Ru Ru Ru Ru Ru Ru Ru Ru Ru Ru Ru Ru Ru Ru Ru Ru Ru Ru Ru Ru Ru Ru Ru Ru Ru Ru Ru Ru Ru Ru Ru Ru Ru Ru Ru Ru Ru Ru Ru Ru Ru Ru Ru Ru Ru Ru Ru Ru Ru Ru Ru Ru Ru Ru Ru Ru Ru Ru Ru Ru Ru Ru Ru Ru Ru Ru Ru Ru Ru Ru Ru Ru Ru Ru Ru Ru Ru Ru Ru Ru Ru Ru Ru Ru Ru Ru Ru Ru Ru Ru Ru Ru Ru Ru Ru Cu Cu Cu Cu Cu Cu Cu Cu Cu Cu Cu Cu Cu Cu Cu Cu Cu Cu Cu Cu Cu Cu Cu Cu Cu Cu Cu Cu Cu Cu Cu Cu Cu Cu Cu Cu Cu Cu Cu Cu Cu Cu Cu Cu Cu Cu Cu Cu Cu Cu Cu Cu Cu Cu Cu Cu Cu Cu Cu Cu Cu Cu Cu Cu Cu Cu Cu Cu Cu Cu Cu Cu Cu Cu Cu Cu Cu Cu Cu Cu Cu Cu Cu Cu Cu Cu Cu Cu Cu Cu Cu Cu Cu Cu Cu Cu Cu Cu Cu Cu Cu Cu Cu Cu Cu Cu Cu Cu Cu Cu Cu Cu Cu Cu Cu Cu Cu Cu Cu Cu Cu Cu Cu Cu Cu Cu Cu Cu Cu Cu Cu Cu Cu Cu Cu Cu Cu Cu Cu Cu Cu Cu Cu Cu Cu Cu Cu Cu Cu Cu Cu Cu Cu Cu Cu Cu Cu Cu Cu Cu Cu Cu Cu Cu Cu Cu Cu Cu Cu Cu Cu Cu Cu Cu Cu Cu Cu Cu Cu Cu Cu Cu Cu Cu Cu Cu Cu Cu Cu Cu Cu Cu Cu Cu Cu Cu Cu Cu Cu Cu Cu Cu Cu Cu Cu Cu Cu Cu Cu Cu Cu Cu Cu Cu Cu Cu Cu Cu Cu Cu Cu Cu Cu Cu Cu Cu Cu Cu Cu Cu Cu Cu Na", "lowest_form_A": [[-15.15, 4.38, 19.22], [-3.14, 3.22, 19.2], [-2.56, 0.69, 19.21], [-8.22, 4.76, 19.21], [-5.67, 4.04, 19.2], [-5.11, 1.44, 19.2], [-10.78, 5.44, 19.21], [-7.6, 2.21, 19.21], [-6.98, -0.37, 19.22], [-12.61, 3.62, 19.21], [-10.09, 2.89, 19.21], [-9.49, 0.32, 19.22], [-6.3, 6.56, 19.22], [5.71, 5.42, 19.2], [6.29, 2.88, 19.21], [0.62, 6.95, 19.21], [3.18, 6.23, 19.2], [3.74, 3.63, 19.2], [-1.93, 7.63, 19.21], [1.25, 4.4, 19.21], [1.86, 1.82, 19.22], [-3.76, 5.81, 19.21], [-1.25, 5.08, 19.21], [-0.64, 2.51, 19.22], [-12.62, 13.13, 19.22], [-0.62, 11.98, 19.2], [-0.04, 9.44, 19.21], [-5.7, 13.52, 19.21], [-3.14, 12.8, 19.2], [-2.58, 10.2, 19.2], [-8.25, 14.2, 19.21], [-5.07, 10.97, 19.21], [-4.46, 8.39, 19.22], [-10.09, 12.38, 19.21], [-7.57, 11.64, 19.21], [-6.96, 9.08, 19.22], [-2.05, 1.56, 21.5], [-12.31, 1.55, 21.6], [-13.63, 3.63, 21.5], [-8.44, -0.75, 21.44], [-9.72, 1.51, 21.48], [-11.02, 3.68, 21.46], [-5.84, -0.76, 21.48], [-7.1, 1.33, 21.5], [-8.45, 3.56, 21.46], [-3.31, -0.72, 21.46], [-4.51, 1.46, 21.6], [-5.96, 3.51, 21.6], [-7.22, 5.77, 21.48], [6.8, 3.75, 21.5], [-3.46, 3.74, 21.6], [-4.78, 5.82, 21.5], [0.41, 1.44, 21.44], [-0.87, 3.7, 21.48], [-2.17, 5.87, 21.46], [3.01, 1.43, 21.48], [1.75, 3.52, 21.5], [0.4, 5.75, 21.46], [5.54, 1.46, 21.46], [4.34, 3.64, 21.6], [2.89, 5.7, 21.6], [1.63, 7.96, 21.48], [0.48, 10.32, 21.5], [-9.78, 10.31, 21.6], [-11.1, 12.38, 21.5], [-5.91, 8.01, 21.44], [-7.19, 10.26, 21.48], [-8.49, 12.44, 21.46], [-3.31, 8.0, 21.48], [-4.57, 10.09, 21.5], [-5.92, 12.32, 21.46], [-0.78, 8.03, 21.46], [-1.98, 10.21, 21.6], [-3.43, 12.26, 21.6], [-4.69, 14.53, 21.48], [-1.04, 1.06, 12.81], [-4.24, 4.38, 12.84], [-3.56, 1.82, 12.83], [-9.23, 5.79, 12.83], [-6.72, 5.07, 12.83], [-6.11, 2.5, 12.83], [-5.45, 0.0, 12.83], [-8.6, 3.24, 12.85], [-8.03, 0.69, 12.81], [-7.37, -1.82, 12.82], [-11.21, 4.02, 12.86], [-10.56, 1.46, 12.83], [-6.32, 6.55, 14.95], [-3.17, 3.26, 14.96], [-2.53, 0.71, 14.94], [-8.21, 4.72, 14.93], [-5.68, 3.99, 14.96], [-5.06, 1.44, 14.97], [-10.75, 5.46, 14.92], [-7.58, 2.16, 14.94], [-6.95, -0.38, 14.95], [-12.65, 3.63, 14.94], [-10.11, 2.9, 14.91], [-9.49, 0.35, 14.94], [-1.06, 1.07, 17.1], [-4.21, 4.36, 17.12], [-3.59, 1.8, 17.12], [-9.28, 5.81, 17.08], [-6.75, 5.09, 17.1], [-6.12, 2.54, 17.12], [-5.48, -0.02, 17.1], [-8.65, 3.27, 17.08], [-8.01, 0.72, 17.1], [-13.69, 4.73, 17.1], [-11.16, 4.0, 17.08], [-10.54, 1.44, 17.1], [7.8, 3.24, 12.82], [4.61, 6.56, 12.84], [5.29, 4.0, 12.82], [-0.37, 8.02, 12.83], [2.12, 7.25, 12.83], [2.73, 4.7, 12.83], [3.4, 2.19, 12.81], [0.2, 5.42, 12.84], [0.82, 2.88, 12.82], [1.47, 0.37, 12.8], [-2.33, 6.23, 12.84], [-1.73, 3.64, 12.83], [2.53, 8.74, 14.94], [5.68, 5.45, 14.95], [6.32, 2.9, 14.95], [0.64, 6.91, 14.92], [3.16, 6.18, 14.96], [3.79, 3.64, 14.96], [-1.89, 7.66, 14.92], [1.26, 4.36, 14.94], [1.89, 1.81, 14.93], [-3.79, 5.82, 14.94], [-1.27, 5.09, 14.92], [-0.64, 2.53, 14.94], [7.79, 3.26, 17.1], [4.64, 6.55, 17.12], [5.26, 3.99, 17.12], [-0.43, 8.0, 17.08], [2.1, 7.28, 17.1], [2.73, 4.73, 17.12], [3.36, 2.17, 17.1], [0.2, 5.46, 17.08], [0.83, 2.9, 17.1], [-4.84, 6.92, 17.1], [-2.31, 6.19, 17.08], [-1.69, 3.63, 17.1], [1.49, 9.83, 12.8], [-1.71, 13.14, 12.82], [-1.03, 10.59, 12.83], [-6.7, 14.57, 12.83], [-4.21, 13.81, 12.82], [-3.59, 11.26, 12.83], [-2.92, 8.76, 12.82], [-6.13, 11.97, 12.83], [-5.5, 9.45, 12.81], [-4.84, 6.94, 12.82], [-8.66, 12.78, 12.84], [-8.04, 10.2, 12.82], [-3.79, 15.3, 14.94], [-0.64, 12.03, 14.96], [-0.0, 9.48, 14.94], [-5.68, 13.47, 14.92], [-3.16, 12.75, 14.96], [-2.53, 10.21, 14.96], [-8.22, 14.22, 14.92], [-5.06, 10.92, 14.94], [-4.42, 8.38, 14.94], [-10.12, 12.38, 14.94], [-7.6, 11.65, 14.92], [-6.96, 9.1, 14.94], [1.47, 9.83, 17.1], [-1.68, 13.12, 17.11], [-1.06, 10.56, 17.12], [-6.75, 14.57, 17.08], [-4.22, 13.85, 17.1], [-3.59, 11.3, 17.12], [-2.96, 8.74, 17.1], [-6.12, 12.03, 17.08], [-5.49, 9.47, 17.1], [-11.17, 13.48, 17.1], [-8.63, 12.75, 17.08], [-8.01, 10.2, 17.1], [-0.85, 0.7, 0.18], [-10.98, 0.73, 0.22], [-12.26, 2.95, 0.23], [-7.18, -1.46, 0.18], [-8.47, 0.7, 0.18], [-9.74, 2.91, 0.19], [-10.95, 5.11, 0.19], [-5.9, 0.71, 0.23], [-7.22, 2.86, 0.24], [-8.44, 5.06, 0.19], [-3.34, 0.7, 0.24], [-4.66, 2.9, 0.29], [-5.93, 5.08, 0.22], [-14.77, 4.36, 2.26], [-9.73, -0.03, 2.26], [-11.0, 2.17, 2.27], [-12.25, 4.38, 2.26], [-7.2, -0.01, 2.27], [-8.48, 2.16, 2.27], [-9.72, 4.36, 2.25], [-4.66, -0.01, 2.28], [-5.94, 2.17, 2.31], [-7.19, 4.35, 2.28], [-2.12, -0.03, 2.27], [-3.4, 2.16, 2.3], [-4.67, 4.37, 2.31], [-11.0, 3.63, 4.31], [-5.95, -0.74, 4.34], [-7.22, 1.44, 4.35], [-8.47, 3.63, 4.32], [-3.41, -0.75, 4.33], [-4.69, 1.44, 4.36], [-5.94, 3.63, 4.36], [-7.18, 5.83, 4.32], [-2.15, 1.42, 4.34], [-12.26, 1.44, 4.35], [-13.52, 3.64, 4.34], [-8.48, -0.76, 4.34], [-9.74, 1.43, 4.33], [-9.75, 2.89, 6.37], [-11.05, 5.12, 6.31], [-5.98, 0.72, 6.42], [-7.23, 2.91, 6.42], [-8.44, 5.12, 6.33], [-3.44, 0.7, 6.41], [-4.7, 2.89, 6.43], [-5.94, 5.1, 6.43], [-0.89, 0.69, 6.42], [-11.02, 0.68, 6.4], [-12.26, 2.9, 6.4], [-7.23, -1.47, 6.42], [-8.5, 0.7, 6.41], [-8.52, 2.17, 8.47], [-9.75, 4.47, 8.22], [-4.76, -0.01, 8.45], [-6.0, 2.19, 8.5], [-7.28, 4.37, 8.5], [-2.17, -0.02, 8.46], [-3.47, 2.13, 8.49], [-4.72, 4.33, 8.51], [-14.76, 4.36, 8.51], [-9.77, -0.09, 8.46], [-10.99, 2.13, 8.45], [-12.24, 4.35, 8.46], [-7.26, -0.02, 8.51], [-7.42, 5.88, 10.56], [-12.15, 1.4, 10.58], [-9.64, 1.14, 10.53], [-13.43, 3.58, 10.56], [-6.0, -0.87, 10.54], [-3.56, -0.73, 10.45], [-7.24, 1.51, 10.56], [-4.8, 1.43, 10.59], [-6.08, 3.7, 10.58], [-2.22, 1.45, 10.56], [-8.44, -0.88, 10.59], [8.01, 2.89, 0.18], [-2.14, 2.92, 0.22], [-3.41, 5.14, 0.24], [1.67, 0.73, 0.18], [0.38, 2.89, 0.17], [-0.89, 5.1, 0.19], [-2.11, 7.3, 0.19], [2.95, 2.9, 0.22], [1.63, 5.05, 0.23], [0.41, 7.25, 0.19], [5.51, 2.89, 0.23], [4.19, 5.09, 0.28], [2.92, 7.26, 0.22], [-5.92, 6.56, 2.26], [-0.88, 2.16, 2.26], [-2.15, 4.36, 2.28], [-3.4, 6.58, 2.27], [1.64, 2.18, 2.25], [0.36, 4.35, 2.26], [-0.88, 6.55, 2.26], [4.19, 2.18, 2.27], [2.91, 4.36, 2.29], [1.65, 6.54, 2.27], [6.73, 2.16, 2.26], [5.45, 4.36, 2.29], [4.18, 6.56, 2.3], [-2.16, 5.82, 4.33], [2.89, 1.46, 4.31], [1.62, 3.63, 4.33], [0.36, 5.82, 4.32], [5.44, 1.44, 4.31], [4.16, 3.63, 4.34], [2.9, 5.82, 4.34], [1.65, 8.0, 4.34], [6.7, 3.62, 4.34], [-3.42, 3.62, 4.36], [-4.68, 5.83, 4.35], [0.37, 1.44, 4.33], [-0.9, 3.62, 4.33], [-0.92, 5.07, 6.37], [-2.19, 7.28, 6.38], [2.86, 2.92, 6.38], [1.61, 5.1, 6.38], [0.35, 7.27, 6.38], [5.41, 2.9, 6.39], [4.16, 5.09, 6.41], [2.9, 7.27, 6.41], [7.96, 2.91, 6.41], [-2.17, 2.87, 6.4], [-3.44, 5.08, 6.41], [1.63, 0.72, 6.4], [0.35, 2.89, 6.4], [0.34, 4.36, 8.43], [-0.96, 6.53, 8.4], [4.08, 2.21, 8.42], [2.86, 4.4, 8.46], [1.62, 6.57, 8.44], [6.67, 2.21, 8.45], [5.4, 4.35, 8.49], [4.17, 6.53, 8.49], [-5.99, 6.54, 8.52], [-0.91, 2.13, 8.49], [-2.19, 4.29, 8.44], [-3.48, 6.52, 8.46], [1.6, 2.19, 8.49], [1.5, 8.07, 10.54], [-3.43, 3.55, 10.58], [-0.8, 3.62, 10.51], [-4.78, 5.72, 10.58], [2.85, 1.37, 10.51], [-2.19, 5.67, 10.44], [5.27, 1.8, 10.46], [1.63, 3.72, 10.55], [4.03, 3.79, 10.58], [0.32, 5.92, 10.42], [6.7, 3.76, 10.56], [2.84, 5.94, 10.57], [0.39, 1.45, 10.59], [1.68, 9.46, 0.18], [-8.45, 9.49, 0.22], [-9.73, 11.71, 0.24], [-4.65, 7.3, 0.18], [-5.94, 9.46, 0.18], [-7.21, 11.67, 0.19], [-8.43, 13.87, 0.2], [-3.37, 9.47, 0.22], [-4.69, 11.62, 0.23], [-5.91, 13.82, 0.19], [-0.81, 9.46, 0.24], [-2.12, 11.66, 0.28], [-3.4, 13.83, 0.22], [-12.24, 13.12, 2.26], [-7.2, 8.73, 2.26], [-8.47, 10.93, 2.28], [-9.72, 13.14, 2.27], [-4.67, 8.75, 2.26], [-5.95, 10.92, 2.27], [-7.2, 13.12, 2.26], [-2.13, 8.75, 2.28], [-3.41, 10.93, 2.3], [-4.66, 13.11, 2.28], [0.41, 8.72, 2.27], [-0.87, 10.92, 2.3], [-2.14, 13.13, 2.3], [-8.48, 12.39, 4.33], [-3.43, 8.02, 4.34], [-4.69, 10.21, 4.34], [-5.94, 12.39, 4.33], [-0.89, 8.01, 4.33], [-2.16, 10.2, 4.35], [-3.41, 12.39, 4.35], [-4.66, 14.57, 4.34], [0.38, 10.18, 4.34], [-9.74, 10.2, 4.35], [-11.0, 12.4, 4.35], [-5.94, 8.02, 4.33], [-7.22, 10.19, 4.33], [-7.22, 11.66, 6.38], [-8.49, 13.85, 6.38], [-3.45, 9.49, 6.41], [-4.68, 11.68, 6.4], [-5.94, 13.85, 6.38], [-0.92, 9.46, 6.41], [-2.16, 11.66, 6.42], [-3.39, 13.86, 6.41], [1.63, 9.44, 6.41], [-8.49, 9.45, 6.4], [-9.74, 11.65, 6.4], [-4.7, 7.29, 6.42], [-5.96, 9.48, 6.4], [-5.93, 10.97, 8.44], [-7.22, 13.13, 8.4], [-2.24, 8.74, 8.46], [-3.43, 10.96, 8.48], [-4.64, 13.16, 8.44], [0.31, 8.71, 8.46], [-0.92, 10.91, 8.49], [-2.11, 13.12, 8.49], [-12.28, 13.09, 8.5], [-7.22, 8.75, 8.48], [-8.47, 10.9, 8.44], [-9.76, 13.1, 8.46], [-4.73, 8.75, 8.5], [-4.74, 14.71, 10.54], [-9.67, 10.2, 10.57], [-7.05, 10.25, 10.52], [-10.97, 12.3, 10.56], [-3.54, 7.87, 10.55], [-8.38, 12.31, 10.43], [-1.11, 7.94, 10.47], [-4.64, 10.28, 10.56], [-2.24, 10.18, 10.59], [-5.88, 12.55, 10.44], [0.24, 10.11, 10.56], [-3.37, 12.48, 10.58], [-5.97, 8.0, 10.6], [-9.97, 3.63, 10.5]], "top_of_the_easiest_route_A": [[-15.15, 4.38, 19.22], [-3.14, 3.22, 19.2], [-2.56, 0.69, 19.21], [-8.22, 4.76, 19.21], [-5.67, 4.04, 19.2], [-5.11, 1.44, 19.2], [-10.78, 5.44, 19.21], [-7.6, 2.21, 19.21], [-6.98, -0.37, 19.22], [-12.61, 3.62, 19.21], [-10.09, 2.89, 19.21], [-9.49, 0.32, 19.22], [-6.3, 6.56, 19.22], [5.71, 5.42, 19.2], [6.29, 2.88, 19.21], [0.62, 6.95, 19.21], [3.18, 6.23, 19.2], [3.74, 3.63, 19.2], [-1.93, 7.63, 19.21], [1.25, 4.4, 19.21], [1.86, 1.82, 19.22], [-3.76, 5.81, 19.21], [-1.25, 5.08, 19.21], [-0.64, 2.51, 19.22], [-12.62, 13.13, 19.22], [-0.62, 11.98, 19.2], [-0.04, 9.44, 19.21], [-5.7, 13.52, 19.21], [-3.14, 12.8, 19.2], [-2.58, 10.2, 19.2], [-8.25, 14.2, 19.21], [-5.07, 10.97, 19.21], [-4.46, 8.39, 19.22], [-10.09, 12.38, 19.21], [-7.57, 11.64, 19.21], [-6.96, 9.08, 19.22], [-2.05, 1.56, 21.5], [-12.31, 1.55, 21.6], [-13.63, 3.63, 21.5], [-8.44, -0.75, 21.44], [-9.72, 1.51, 21.48], [-11.02, 3.68, 21.46], [-5.84, -0.76, 21.48], [-7.1, 1.33, 21.5], [-8.45, 3.56, 21.46], [-3.31, -0.72, 21.46], [-4.51, 1.46, 21.6], [-5.96, 3.51, 21.6], [-7.22, 5.77, 21.48], [6.8, 3.75, 21.5], [-3.46, 3.74, 21.6], [-4.78, 5.82, 21.5], [0.41, 1.44, 21.44], [-0.87, 3.7, 21.48], [-2.17, 5.87, 21.46], [3.01, 1.43, 21.48], [1.75, 3.52, 21.5], [0.4, 5.75, 21.46], [5.54, 1.46, 21.46], [4.34, 3.64, 21.6], [2.89, 5.7, 21.6], [1.63, 7.96, 21.48], [0.48, 10.32, 21.5], [-9.78, 10.31, 21.6], [-11.1, 12.38, 21.5], [-5.91, 8.01, 21.44], [-7.19, 10.26, 21.48], [-8.49, 12.44, 21.46], [-3.31, 8.0, 21.48], [-4.57, 10.09, 21.5], [-5.92, 12.32, 21.46], [-0.78, 8.03, 21.46], [-1.98, 10.21, 21.6], [-3.43, 12.26, 21.6], [-4.69, 14.53, 21.48], [-1.03, 1.04, 12.82], [-4.25, 4.36, 12.83], [-3.55, 1.8, 12.83], [-9.25, 5.79, 12.84], [-6.76, 5.04, 12.82], [-6.12, 2.51, 12.83], [-5.46, 0.0, 12.82], [-8.69, 3.2, 12.82], [-8.04, 0.69, 12.81], [-7.4, -1.82, 12.81], [-11.22, 4.0, 12.84], [-10.57, 1.42, 12.85], [-6.33, 6.53, 14.94], [-3.18, 3.25, 14.96], [-2.54, 0.7, 14.93], [-8.22, 4.7, 14.92], [-5.7, 3.98, 14.96], [-5.07, 1.44, 14.95], [-10.76, 5.45, 14.92], [-7.6, 2.16, 14.94], [-6.96, -0.39, 14.94], [-12.66, 3.63, 14.96], [-10.14, 2.89, 14.93], [-9.5, 0.33, 14.95], [-1.07, 1.07, 17.1], [-4.21, 4.36, 17.11], [-3.59, 1.79, 17.11], [-9.28, 5.81, 17.08], [-6.75, 5.09, 17.1], [-6.12, 2.54, 17.11], [-5.49, -0.02, 17.1], [-8.65, 3.27, 17.08], [-8.02, 0.71, 17.1], [-13.7, 4.72, 17.1], [-11.17, 3.99, 17.08], [-10.54, 1.44, 17.1], [7.8, 3.23, 12.82], [4.59, 6.55, 12.83], [5.29, 3.99, 12.82], [-0.4, 7.99, 12.84], [2.09, 7.23, 12.82], [2.73, 4.69, 12.82], [3.38, 2.17, 12.8], [0.17, 5.39, 12.83], [0.81, 2.88, 12.82], [1.47, 0.33, 12.76], [-2.36, 6.2, 12.84], [-1.72, 3.62, 12.83], [2.52, 8.72, 14.94], [5.66, 5.44, 14.96], [6.31, 2.89, 14.93], [0.62, 6.9, 14.92], [3.15, 6.17, 14.96], [3.78, 3.63, 14.94], [-1.91, 7.64, 14.92], [1.25, 4.35, 14.94], [1.89, 1.8, 14.93], [-3.81, 5.81, 14.94], [-1.29, 5.08, 14.92], [-0.65, 2.52, 14.93], [7.78, 3.25, 17.1], [4.63, 6.55, 17.11], [5.25, 3.98, 17.11], [-0.44, 8.0, 17.08], [2.09, 7.28, 17.1], [2.72, 4.73, 17.11], [3.36, 2.16, 17.09], [0.2, 5.46, 17.08], [0.83, 2.9, 17.1], [-4.85, 6.91, 17.1], [-2.32, 6.18, 17.08], [-1.69, 3.62, 17.1], [1.48, 9.81, 12.81], [-1.76, 13.12, 12.93], [-1.04, 10.56, 12.84], [-6.73, 14.55, 12.85], [-4.24, 13.79, 12.8], [-3.58, 11.25, 12.84], [-2.94, 8.75, 12.83], [-6.15, 11.96, 12.8], [-5.52, 9.45, 12.82], [-4.87, 6.93, 12.82], [-8.69, 12.77, 12.84], [-8.05, 10.18, 12.82], [-3.8, 15.29, 14.94], [-0.65, 12.01, 14.97], [-0.01, 9.46, 14.94], [-5.7, 13.46, 14.94], [-3.19, 12.74, 14.97], [-2.54, 10.2, 14.97], [-8.23, 14.21, 14.92], [-5.08, 10.92, 14.94], [-4.44, 8.37, 14.94], [-10.13, 12.38, 14.94], [-7.61, 11.64, 14.91], [-6.98, 9.09, 14.94], [1.46, 9.82, 17.1], [-1.69, 13.11, 17.12], [-1.07, 10.55, 17.12], [-6.76, 14.57, 17.08], [-4.23, 13.85, 17.1], [-3.6, 11.3, 17.12], [-2.96, 8.73, 17.1], [-6.13, 12.02, 17.08], [-5.49, 9.47, 17.1], [-11.17, 13.48, 17.1], [-8.64, 12.75, 17.08], [-8.02, 10.19, 17.1], [-0.82, 0.72, 0.18], [-10.95, 0.75, 0.22], [-12.23, 2.97, 0.23], [-7.15, -1.44, 0.18], [-8.44, 0.72, 0.18], [-9.71, 2.93, 0.19], [-10.92, 5.13, 0.19], [-5.87, 0.73, 0.22], [-7.19, 2.88, 0.24], [-8.41, 5.09, 0.19], [-3.31, 0.72, 0.23], [-4.63, 2.92, 0.28], [-5.9, 5.1, 0.22], [-14.72, 4.4, 2.25], [-9.67, 0.01, 2.26], [-10.94, 2.22, 2.27], [-12.19, 4.43, 2.26], [-7.15, 0.03, 2.26], [-8.43, 2.2, 2.27], [-9.67, 4.4, 2.26], [-4.61, 0.03, 2.28], [-5.89, 2.21, 2.3], [-7.14, 4.4, 2.27], [-2.07, 0.01, 2.27], [-3.35, 2.21, 2.29], [-4.61, 4.41, 2.29], [-10.92, 3.7, 4.31], [-5.87, -0.68, 4.34], [-7.14, 1.5, 4.34], [-8.38, 3.7, 4.31], [-3.34, -0.69, 4.34], [-4.61, 1.5, 4.35], [-5.86, 3.69, 4.35], [-7.11, 5.89, 4.33], [-2.08, 1.49, 4.34], [-12.18, 1.5, 4.33], [-13.44, 3.7, 4.32], [-8.39, -0.69, 4.34], [-9.66, 1.49, 4.33], [-9.62, 2.99, 6.35], [-10.91, 5.17, 6.37], [-5.88, 0.8, 6.4], [-7.11, 2.99, 6.4], [-8.35, 5.19, 6.36], [-3.33, 0.78, 6.42], [-4.59, 2.97, 6.42], [-5.82, 5.18, 6.4], [-0.81, 0.8, 6.4], [-10.91, 0.77, 6.39], [-12.16, 2.97, 6.36], [-7.11, -1.39, 6.41], [-8.4, 0.8, 6.42], [-8.35, 2.3, 8.47], [-9.58, 4.49, 8.38], [-4.64, 0.08, 8.43], [-5.86, 2.28, 8.48], [-7.05, 4.5, 8.44], [-2.03, 0.06, 8.53], [-3.32, 2.22, 8.49], [-4.54, 4.42, 8.47], [-14.66, 4.52, 8.39], [-9.66, 0.08, 8.52], [-10.83, 2.27, 8.38], [-12.14, 4.38, 8.44], [-7.14, 0.08, 8.48], [-7.14, 6.05, 10.54], [-9.47, 1.59, 10.57], [-14.73, 3.66, 10.58], [-5.96, -0.78, 10.51], [-10.56, 3.78, 10.45], [-3.53, -0.54, 10.46], [-7.06, 1.55, 10.56], [-4.67, 1.55, 10.56], [-8.18, 3.88, 10.48], [-2.09, 1.51, 10.57], [-5.77, 3.77, 10.58], [-8.41, -0.66, 10.59], [8.03, 2.91, 0.18], [-2.11, 2.94, 0.22], [-3.38, 5.16, 0.23], [1.7, 0.76, 0.17], [0.41, 2.91, 0.18], [-0.86, 5.12, 0.19], [-2.07, 7.32, 0.19], [2.98, 2.92, 0.22], [1.66, 5.07, 0.24], [0.44, 7.27, 0.19], [5.54, 2.91, 0.23], [4.22, 5.11, 0.28], [2.95, 7.28, 0.22], [-5.86, 6.6, 2.26], [-0.83, 2.2, 2.26], [-2.09, 4.4, 2.27], [-3.34, 6.61, 2.26], [1.7, 2.22, 2.26], [0.42, 4.39, 2.28], [-0.82, 6.59, 2.26], [4.25, 2.22, 2.27], [2.96, 4.4, 2.3], [1.71, 6.58, 2.28], [6.79, 2.2, 2.27], [5.51, 4.4, 2.3], [4.24, 6.6, 2.3], [-2.07, 5.88, 4.32], [2.99, 1.51, 4.32], [1.71, 3.69, 4.35], [0.46, 5.88, 4.33], [5.52, 1.5, 4.32], [4.25, 3.69, 4.35], [2.99, 5.88, 4.35], [1.74, 8.07, 4.34], [6.78, 3.68, 4.35], [-3.34, 3.69, 4.34], [-4.59, 5.89, 4.33], [0.45, 1.5, 4.33], [-0.82, 3.68, 4.34], [-0.79, 5.16, 6.38], [-2.06, 7.35, 6.37], [2.98, 2.99, 6.41], [1.73, 5.18, 6.41], [0.48, 7.36, 6.38], [5.52, 2.97, 6.41], [4.26, 5.16, 6.42], [3.02, 7.37, 6.41], [8.07, 2.99, 6.42], [-2.07, 2.96, 6.41], [-3.32, 5.16, 6.39], [1.75, 0.8, 6.38], [0.46, 2.97, 6.42], [0.49, 4.47, 8.47], [-0.77, 6.64, 8.39], [4.2, 2.25, 8.45], [2.99, 4.47, 8.48], [1.77, 6.68, 8.45], [6.81, 2.29, 8.45], [5.5, 4.43, 8.49], [4.29, 6.62, 8.48], [-5.81, 6.65, 8.49], [-0.8, 2.26, 8.5], [-2.04, 4.41, 8.44], [-3.3, 6.61, 8.43], [1.74, 2.26, 8.51], [1.68, 8.23, 10.54], [-3.22, 3.67, 10.57], [-0.67, 3.78, 10.55], [-4.52, 5.82, 10.55], [2.86, 1.17, 10.55], [-1.94, 5.84, 10.42], [5.44, 1.65, 10.43], [1.77, 3.74, 10.57], [4.17, 3.7, 10.57], [0.56, 6.05, 10.48], [6.75, 3.8, 10.56], [3.03, 5.96, 10.58], [0.43, 1.61, 10.58], [1.72, 9.48, 0.18], [-8.43, 9.51, 0.22], [-9.7, 11.73, 0.24], [-4.62, 7.32, 0.17], [-5.91, 9.48, 0.18], [-7.18, 11.69, 0.2], [-8.4, 13.89, 0.19], [-3.34, 9.49, 0.22], [-4.66, 11.64, 0.24], [-5.89, 13.84, 0.19], [-0.78, 9.48, 0.23], [-2.1, 11.68, 0.28], [-3.38, 13.85, 0.22], [-12.18, 13.16, 2.26], [-7.14, 8.77, 2.27], [-8.41, 10.97, 2.28], [-9.67, 13.18, 2.27], [-4.62, 8.79, 2.26], [-5.9, 10.96, 2.28], [-7.14, 13.16, 2.27], [-2.07, 8.78, 2.27], [-3.36, 10.96, 2.29], [-4.62, 13.15, 2.28], [0.47, 8.76, 2.27], [-0.81, 10.96, 2.29], [-2.08, 13.17, 2.28], [-8.39, 12.45, 4.34], [-3.34, 8.08, 4.32], [-4.61, 10.26, 4.34], [-5.87, 12.45, 4.34], [-0.8, 8.06, 4.32], [-2.07, 10.25, 4.33], [-3.34, 12.45, 4.33], [-4.6, 14.64, 4.32], [0.46, 10.25, 4.34], [-9.66, 10.25, 4.36], [-10.91, 12.46, 4.34], [-5.86, 8.08, 4.34], [-7.14, 10.25, 4.35], [-7.12, 11.74, 6.41], [-8.39, 13.92, 6.39], [-3.34, 9.55, 6.39], [-4.59, 11.75, 6.41], [-5.84, 13.94, 6.4], [-0.8, 9.53, 6.38], [-2.07, 11.72, 6.38], [-3.34, 13.95, 6.34], [1.74, 9.55, 6.42], [-8.38, 9.53, 6.42], [-9.64, 11.72, 6.4], [-4.58, 7.37, 6.4], [-5.86, 9.56, 6.43], [-5.81, 11.09, 8.53], [-7.08, 13.24, 8.43], [-2.09, 8.82, 8.42], [-3.31, 11.01, 8.46], [-4.53, 13.27, 8.47], [0.47, 8.86, 8.45], [-0.82, 11.01, 8.44], [-2.12, 13.23, 8.35], [-12.14, 13.22, 8.5], [-7.1, 8.84, 8.52], [-8.35, 10.98, 8.46], [-9.62, 13.18, 8.45], [-4.59, 8.84, 8.48], [-9.55, 10.28, 10.57], [-6.95, 10.35, 10.57], [-10.86, 12.4, 10.55], [-3.36, 7.93, 10.51], [-8.21, 12.44, 10.45], [-0.87, 8.11, 10.42], [-4.55, 10.2, 10.57], [-2.13, 10.18, 10.56], [-5.72, 13.02, 10.57], [0.38, 10.38, 10.56], [-3.42, 12.3, 10.55], [-5.84, 8.08, 10.6], [-12.26, 1.87, 10.52]]}, "run_times": ["search for forms and paths on the learned potential PET-MAD, 8 runs (107 to 417 atoms): 2 to 2,418 s each on 8 vCPUs (AMD EPYC, Intel Xeon).", "search for forms and paths on the learned potential PET-MAD, 2 runs (416 to 418 atoms): 4,167 to 7,560 s each on 60 vCPUs (Intel Xeon).", "force constants on the learned potential PET-MAD, from which DFT's optimiser starts, 17 runs (416 to 417 atoms): 95 to 523 s each on 32 vCPUs (AMD EPYC, Intel Xeon).", "r²SCAN relaxations of forms, paths and saddles in the DFT code, 18 runs (416 to 417 atoms): 39 to 176 s each on one H100.", "search for forms and paths on the learned potential PET-MAD, 5 runs (416 to 417 atoms): 2 to 839 s each on 32 vCPUs (AMD EPYC, Intel Xeon).", "r²SCAN single point, with a search for lower electronic states, in the DFT code, 17 runs (107 to 417 atoms): 35 to 313 s each on one H100.", "PBEsol stresses of the perfect crystal, for its lattice, in the DFT code (1 atoms): 4 s on 16 vCPUs (AMD EPYC).", "PBEsol single point, with a search for lower electronic states, in the DFT code, 5 runs (416 to 417 atoms): 64 to 87 s each on one H100.", "RPBE stresses of the perfect crystal, for its lattice, in the DFT code (1 atoms): 5 s on 16 vCPUs (AMD EPYC).", "RPBE single point, with a search for lower electronic states, in the DFT code, 5 runs (416 to 417 atoms): 87 to 99 s each on one H100.", "r²SCAN relaxations of forms, paths and saddles in the DFT code, 5 runs (107 to 108 atoms): 194 to 372 s each on 8 vCPUs (AMD EPYC 9755).", "PBEsol single point, with a search for lower electronic states, in the DFT code, 4 runs (107 to 108 atoms): 311 to 604 s each on 8 vCPUs (AMD EPYC, AMD EPYC 9755).", "RPBE single point, with a search for lower electronic states, in the DFT code, 4 runs (107 to 108 atoms): 339 to 777 s each on 8 vCPUs (AMD EPYC, AMD EPYC 9755).", "r²SCAN single point, with a search for lower electronic states, in the DFT code (108 atoms): 371 s on 16 vCPUs (AMD EPYC)."]}